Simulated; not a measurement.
{"formula": "Pd4Pt2Au", "space_group": "C2/m", "property": "magnetic ground state among collinear orders", "method": {"name": "r²SCAN", "program": "dft", "known_error": "On metals with no moment on V to Ni or in an f shell in our tests, it told rightly whether a magnet has a net moment or is an antiferromagnet in 4 of 7, gave moments to 7 of 18 that have no magnetic order, and made weak magnets' moments several times too large. Its competing phases and elements may have used any of our builds. Put on one zero, their energies agreed within 0.13 meV per atom in nine of ten, but about one magnetic run in fifty ended in another state."}, "notes": ["The moments are spins alone, and a site's is that within a sphere whose radius is about 0.4 of its atom's shortest bond.", "A label such as Pd1 counts that element's sites, in the structure's order.", "The values with spin–orbit coupling rest on a further run, with no atom moved and the spins started along c. All the others leave it out."], "caution": "Some of these results are doubtful; see the notes after them.", "values": {"magnetic_order": "ferromagnetic", "kind_of_order_is_decided_in_this_method": false, "net_moment_μB_per_formula_unit": 1.25, "magnetisation_T": 0.14, "site_moments_μB": {"Pd1": 0.2, "Pd2": 0.18, "Pt": 0.26, "Au": 0.04}, "spin_polarisation_at_fermi_level_percent": -25, "with_spin_orbit": {"sizes_of_spin_moments_μB": {"Pd": 0.0, "Pt": 0.0}, "net_spin_moment_μB_per_formula_unit": 0.0}, "without_it_on_the_same_k_points": {"sizes_of_spin_moments_μB": {"Pd": 0.19, "Pt": 0.27}, "net_spin_moment_μB_per_formula_unit": 1.3}, "list_of_orders": [{"order": "parallel spins (0.2 μB on only half of the Pd)", "energy_meV_per_magnetic_atom": 0}, {"order": "no moments", "energy_meV_per_magnetic_atom": 0.4}]}, "structure": {"cell": {"a": 8.776, "b": 3.939, "c": 6.289, "beta": 98.44}, "sites": [["Pd", "4i", 0.2848, 0, 0.8545], ["Pd", "4i", 0.4289, 0, 0.2893], ["Pt", "4i", 0.1441, 0, 0.4317], ["Au", "2a", 0, 0, 0]], "relaxed_in": "r²SCAN", "starting_structure": "a calculated one from the Alexandria database"}, "ground_state": {"method": "r²SCAN", "program": "dft", "energy_above_hull_meV_per_atom": 25}, "notes_on_the_results": {"notes": ["By their coarse meshes of k-points, the list's energies can be several meV off.", "The polarisation is averaged over about 0.1 eV, and is negative since it favours the minority spin.", "The magnetic order is undecided, since the lowest states are too close to rank with confidence. One of them has no moments, and the values are for another. DFT often gives a metal weak moments that the real one lacks, so this one's may not be real.", "This is the lowest state found from 27 collinear starts. The list's distances and energies, per Pd or Pt atom, are from rougher runs with fewer k-points, on the structure relaxed from parallel spins. With the two compared states relaxed and with the full k-points, the best other state lies 0.4 meV per Pd or Pt atom higher.", "Its states at the Fermi level have no value with spin–orbit coupling, since the ground state and the further runs with it and without it don't all have the same net moment, which may or may not be the coupling's doing.", "The moments vanish in a run with spin–orbit coupling, so the magnetic order that is given may exist only without it."]}}